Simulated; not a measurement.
{"formula": "MnFe2", "space_group": "Immm", "property": "plasma frequency and Fermi velocity", "method": {"name": "r²SCAN", "program": "The DFT code and BoltzTraP2 26.3.1", "known_error": "In our tests on 28 metals, its plasma frequencies missed the measured ones by 13% in the median and were mostly too high, most of all in the magnets Fe and FeSn, at 1.7 and 2.6 times the measured."}, "notes": ["BoltzTraP2 interpolated the bands from 600 irreducible k-points. The sums over the Fermi surface are at 300 K, without spin–orbit coupling. The plasma frequency is Drude's, unscreened. All electrons are taken to have one mean free path λ, which isn't calculated. Correlations that make electrons heavier are left out.", "These are the figures of the magnetic order that is given, and can change much with that order.", "The remaining notes are on the crystal's structure and ground state.", "r²SCAN puts the magnetic metals Cr, Fe and Co too low in energy beside many of their compounds, so one that has been made can seem unstable, most of all where that element is among its competing phases.", "A non-collinear magnetic order, of which none was calculated, may be lower.", "r²SCAN can give a metal moments that are too large, or that the real one lacks, and can choose the wrong order.", "r²SCAN's large moments on Mn made several metals' volumes over 5% too large in our tests."], "caution": "The crystal's structure or ground state is in some doubt; see the notes after the results.", "values": {"plasma_frequency_eV": 3.45, "rms_fermi_velocity_1e5_m_per_s": 2.85, "resistivity_times_mean_free_path_1e-16_ohm_m2": 13.4, "lowest_plasma_frequency_eV": 2.68, "highest_plasma_frequency_eV": 3.82, "resistivity_times_mean_free_path_along_best_axis_1e-16_ohm_m2": 11.5, "resistivity_times_mean_free_path_along_worst_axis_1e-16_ohm_m2": 18.1}, "structure": {"cell": {"a": 2.554, "b": 3.865, "c": 7.582}, "sites": [["Mn", "2a", 0, 0, 0], ["Fe", "4i", 0, 0, 0.3384]], "relaxed_in": "r²SCAN", "starting_structure": "a calculated one from the Alexandria database"}, "ground_state": {"method": "r²SCAN", "program": "dft", "energy_above_hull_meV_per_atom": 140, "magnetic_order": "antiferromagnetic"}, "notes_on_the_results": {"notes": ["The plasma frequency is 3.82 eV along c, 3.75 along a and 2.68 along b, with a root mean square of 3.45. On their own k-mesh, these sums have 0.70 states per eV and atom at the Fermi level.", "The resistivity times λ is 11.5 × 10⁻¹⁶ Ω m² along c, 12.3 along a and 18.1 along b, with a harmonic mean of 13.4.", "The remaining notes are on the crystal's structure and ground state.", "In its magnetic order, a distortion shifts atoms by up to 0.02 Å, which is averaged out in the structure that is given."]}, "run_times": {"this_property": ["r²SCAN single point with band energies, 6 runs (12 atoms, 1,296 k-points, spin-polarised): from 33 s (bands at 99 k-points) to 95 s (bands at 320 k-points) on 16 vCPUs, summing to 5.5 min.", "BoltzTraP2, band interpolation and Boltzmann transport, 3 runs (12 atoms, 24 bands): from 6 s (241 irreducible k-points) to 7 s (600 irreducible k-points) on 4 vCPUs (Intel Xeon), summing to 20 s.", "Together these used 89 vCPU-minutes."]}}